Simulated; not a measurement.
{"series": "added I (1 for each (1×1) cell), on bare fcc (110) faces of the class: metal", "what_changes": "the material, and with it the slab's cell and thickness", "about": "These values are gathered from the members' own records, and the series may have further members that aren't given here. A pair of members is compared in the methods that have both. The methods disagree on it if two put it in opposite orders, each by more than any stated margin, and it's otherwise too close to tell if one is within that margin. Signs are counted likewise. A percentage is null where the mean size is within the margin. Agreement between methods doesn't show that they're right.", "quantities": [{"quantity": "the mean energy of 1/2 I₂(g) → I(surface), in eV", "methods_and_checks": ["r²SCAN+rVV10, on the lowest structures that a search on learned potentials and DFT's relaxations found. A mean or a change counts from the starting surface. RPBE and rev-vdW-DF2 are single points on the r²SCAN+rVV10 structures and lattice, and of those only rev-vdW-DF2 has dispersion. The cell keeps the untreated lattice, so a modified layer can be strained. Energies have no zero-point, thermal or spin–orbit terms, and none is a barrier. Against measurements, r²SCAN+rVV10 overbound atoms on metals by a mean 12% of their bonds (28% for halogens), where RPBE erred by 5%, and its shifts of levels were off by 38%. Both missed our marks."], "members": [{"member": "bare Al(110), at 8.9 per nm²", "note": "Back bonds broken in the cell: 7. Added atoms that lie beneath a neighbour: 2. Atoms other than H, N, O, S and halogens that lie over 1.2 Å from the starting places that they best match: 1 Al (up to 5.9 Å; 1 lifted by over 1.5 Å, and at most 4.4).", "r²SCAN+rVV10": -1.54, "RPBE": -1.01, "rev-vdW-DF2": -1.41}, {"member": "bare Cu(110), at 11.2 per nm²", "note": "Back bonds broken in the cell: 18. Added atoms that lie beneath a neighbour: 2. Atoms other than H, N, O, S and halogens that lie over 1.2 Å from the starting places that they best match: 3 Cu (up to 5.5 Å; 3 lifted by over 1.5 Å, and at most 4.8). New bonds among the surface's own atoms: 1 Cu–Cu.", "r²SCAN+rVV10": -1.4, "RPBE": -0.75, "rev-vdW-DF2": -1.19}], "agreement": {"margin": 0.03, "all methods": {"on_each_member's_sign": {"agree": 2, "disagree": 0}, "on_each_pair's_order": {"agree": 1, "disagree": 0}}, "RPBE against r²SCAN+rVV10": {"on_each_member's_sign": {"agree": 2, "disagree": 0}, "on_each_pair's_order": {"agree": 1, "disagree": 0}, "mean_difference": 0.59, "mean_absolute_difference_as_percent_of_the_mean_size": 40.1, "mean_absolute_difference_in_changes_between_members_as_percent_of_their_mean_size": 85.7}, "rev-vdW-DF2 against r²SCAN+rVV10": {"on_each_member's_sign": {"agree": 2, "disagree": 0}, "on_each_pair's_order": {"agree": 1, "disagree": 0}, "mean_difference": 0.17, "mean_absolute_difference_as_percent_of_the_mean_size": 11.6, "mean_absolute_difference_in_changes_between_members_as_percent_of_their_mean_size": 57.1}}}, {"quantity": "the change of the work function, in eV", "methods_and_checks": ["r²SCAN+rVV10, on the lowest structures that a search on learned potentials and DFT's relaxations found. A mean or a change counts from the starting surface. RPBE and rev-vdW-DF2 are single points on the r²SCAN+rVV10 structures and lattice, and of those only rev-vdW-DF2 has dispersion. The cell keeps the untreated lattice, so a modified layer can be strained. Energies have no zero-point, thermal or spin–orbit terms, and none is a barrier. Against measurements, r²SCAN+rVV10 overbound atoms on metals by a mean 12% of their bonds (28% for halogens), where RPBE erred by 5%, and its shifts of levels were off by 38%. Both missed our marks. A rebuilt layer's shift of levels depends on the structure that its search ended in, which all the methods share. In 76 such layers a second search moved it by a mean 22% (0.24 eV) in r²SCAN+rVV10, and by up to 2 eV, with a change of sign. It moved 78 plain overlayers' shifts by a mean 4%, and seven of those by 0.05 to 0.5 eV."], "members": [{"member": "bare Al(110), at 8.9 per nm²", "r²SCAN+rVV10": 1.18, "RPBE": 1.11, "rev-vdW-DF2": 1.12}, {"member": "bare Cu(110), at 11.2 per nm²", "r²SCAN+rVV10": 1.05, "RPBE": 1.01, "rev-vdW-DF2": 0.86}], "agreement": {"margin": 0.03, "all methods": {"on_each_member's_sign": {"agree": 2, "disagree": 0}, "on_each_pair's_order": {"agree": 1, "disagree": 0}}, "RPBE against r²SCAN+rVV10": {"on_each_member's_sign": {"agree": 2, "disagree": 0}, "on_each_pair's_order": {"agree": 1, "disagree": 0}, "mean_difference": -0.055, "mean_absolute_difference_as_percent_of_the_mean_size": 4.9, "mean_absolute_difference_in_changes_between_members_as_percent_of_their_mean_size": 23.1}, "rev-vdW-DF2 against r²SCAN+rVV10": {"on_each_member's_sign": {"agree": 2, "disagree": 0}, "on_each_pair's_order": {"agree": 1, "disagree": 0}, "mean_difference": -0.125, "mean_absolute_difference_as_percent_of_the_mean_size": 11.2, "mean_absolute_difference_in_changes_between_members_as_percent_of_their_mean_size": 100.0}}}]}